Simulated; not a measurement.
{"formula": "Gd2ReO5", "space_group": "P4/n", "property": "dielectric response", "method": {"name": "r²SCAN finite displacements for the vibrations and the Born charges, by forces and Berry phases, and HSE06 perturbation theory for the electronic permittivity, at 0 K, in its magnetic order and averaged over that order's domains", "program": "dft", "known_error": "In our tests of this method on magnetic insulators in which HSE06 gave a value, most of them with a U, the electronic permittivity was typically 5% from the measured one (12 crystals, whose mean errors reached 10%), and the static one typically 7% (15, many measured at room temperature, whose mean errors reached 21%)."}, "notes": ["Perturbation theory here doesn't take r²SCAN with spin, so the electronic permittivity is HSE06's, on the same structure.", "The indices and the reflectance, at normal incidence, hold well below the gap and above the vibrations, and the polarisability is by Clausius and Mossotti's relation. A single permittivity is a mean over directions, and the single index and the reflectance follow from the mean electronic permittivity. The principal indices are listed lowest first, and the birefringence is their spread.", "Tensors have x along a and y in the plane of a and b, and a Born tensor is that of the atom at its site's listed position, with a row for each direction of the field. An element's sites are numbered in the structure's order.", "The listed frequencies are harmonic, at Γ and transverse, with each degenerate set given once. Stability away from Γ wasn't calculated.", "The values leave out spin–orbit coupling.", "The remaining notes are on the crystal's structure and ground state.", "The gap in r²SCAN is typically 20 to 30% too narrow, by our tests.", "With spin–orbit coupling a gap in r²SCAN is usually too narrow, so it needn't be nearer the real one than the gap without.", "r²SCAN can choose the wrong magnetic order, or give one to a crystal that really has none."], "caution": "Some of these results are doubtful; see the notes after them.", "values": {"static_permittivity": 20.1, "electronic_permittivity": 4.79, "ionic_permittivity": 15.3, "refractive_index": 2.19, "principal_refractive_indices": [2.178, 2.178, 2.208], "birefringence": 0.029, "reflectance_below_the_gap": 0.139, "electronic_polarisability_Å3_per_formula_unit": 14.0, "static_permittivity_tensor": [[22.2, 0, 0], [0, 22.2, 0], [0, 0, 15.8]], "electronic_permittivity_tensor": [[4.75, 0, 0], [0, 4.75, 0], [0, 0, 4.87]], "born_charges_e": [{"site": "Gd", "mean": 4.14, "tensor": [[4.27, -0.26, 0.14], [-0.3, 4.1, -0.11], [-0.2, 0.01, 4.04]]}, {"site": "Re1", "mean": 3.93, "tensor": [[5.69, 0.13, 0], [-0.13, 5.69, 0], [0, 0, 0.43]]}, {"site": "Re2", "mean": 3.73, "tensor": [[5.38, -0.07, 0], [0.07, 5.38, 0], [0, 0, 0.44]]}, {"site": "O1", "mean": -2.83, "tensor": [[-2.72, -0.19, 0], [0.19, -2.72, 0], [0, 0, -3.05]]}, {"site": "O2", "mean": -2.65, "tensor": [[-2.66, 0.08, 0], [-0.08, -2.66, 0], [0, 0, -2.63]]}, {"site": "O3", "mean": -2.3, "tensor": [[-3.16, -0.52, 0.28], [-0.52, -2.44, 0.18], [0.76, 0.51, -1.31]]}, {"site": "O4", "mean": -2.38, "tensor": [[-3.26, 0.62, -0.8], [0.63, -2.35, 0.27], [-1.12, 0.46, -1.53]]}], "infrared_active_frequencies_cm-1": [87, 91, 104, 126, 134, 152, 160, 214, 246, 257, 280, 298, 308, 321, 336, 361, 401, 407, 466, 543, 583, 629, 685, 773], "permittivity_that_each_adds": [1.68, 2.24, 0.11, 0.04, 1.05, 0.04, 2.94, 0.02, 0.06, 0.36, 2.19, 0.08, 0.03, 0.46, 1.49, 0.6, 0.62, 0.0, 0.28, 0.02, 0.72, 0.13, 0.16, 0.01], "other_optical_frequencies_cm-1": [62, 90, 92, 97, 100, 106, 113, 123, 138, 152, 155, 160, 182, 184, 203, 239, 268, 269, 272, 273, 281, 290, 290, 292, 324, 332, 333, 354, 398, 418, 447, 454, 460, 468, 503, 557, 573, 580, 593, 629, 644, 672, 700, 780], "highest_polar_longitudinal_frequency_cm-1": 777}, "structure": {"origin_choice": 2, "cell": {"a": 8.577, "c": 5.712}, "sites": [["Gd", "8g", 0.0998, 0.6085, 0.2495], ["Re", "2c", 0.25, 0.25, 0.1511], ["Re", "2c", 0.25, 0.25, 0.5413], ["O", "2a", 0.25, 0.75, 0], ["O", "2b", 0.25, 0.75, 0.5], ["O", "8g", 0.0497, 0.1592, 0.6027], ["O", "8g", 0.0497, 0.3428, 0.0984]], "relaxed_in": "r²SCAN", "starting_structure": "a measured one from the Crystallography Open Database"}, "ground_state": {"method": "r²SCAN", "program": "dft", "energy_above_hull_meV_per_atom": 0, "magnetic_order": "antiferromagnetic"}, "notes_on_the_results": {"notes": ["Of the 15.3 that the ions add to the mean permittivity, 2.94 comes from the vibration at 160 cm⁻¹ (kinetic energy 44% Re, 42% Gd and 14% O), 2.24 from that at 91 cm⁻¹ (43% Re, 42% Gd and 15% O) and 2.19 from that at 280 cm⁻¹ (85% O). The lowest vibration that adds 0.1 or more is at 87 cm⁻¹ (80% Gd and 15% Re), and adds 1.68. The polar vibrations' mean frequency, weighted by what each adds and taken over inverse squares, is 143 cm⁻¹.", "The lowest optical vibration's kinetic energy is 56% Gd and 38% Re, and the highest one's 99% O.", "Where the gap without exact exchange is narrow or closed, as it is here, HSE06's electronic permittivity can be far off.", "The structure's symmetry forbids piezoelectricity.", "For comparison, the crystal was relaxed again and calculated wholly in PBEsol. Its volume there is 2.2% smaller. Its gap on the k-mesh is then 0.82 eV. That gives a mean electronic permittivity of 6.05 and a static one of 22.7, with the lowest vibration at 60 cm⁻¹. That relaxation, and any run in PBEsol with phonons or Berry phases, count in this record's times, but not in its values.", "The remaining notes are on the crystal's structure and ground state.", "The ground state's band edges weren't searched for again with spin–orbit coupling, so its gap with that may be too wide."]}, "run_times": {"this_property": ["r²SCAN finite-difference Γ-point phonons with their ground state (32 atoms, 54 k-points, spin-polarised): 82 min on 16 vCPUs (Intel Xeon).", "r²SCAN single point with Berry-phase polarisation, 49 runs (32 atoms, 175 k-points, spin-polarised): 1.7 to 8.0 min each on 16 vCPUs, summing to 3.8 h.", "HSE06 single point (32 atoms, 24 k-points, spin-polarised): 7.1 min on 16 vCPUs (Intel Xeon).", "HSE06 DFPT permittivity and Born charges with their ground state (32 atoms, 24 k-points, further k-points of its own for the field's response, spin-polarised): 21 min on 32 vCPUs (AMD EPYC).", "PBEsol single point (32 atoms, 24 k-points, spin-polarised): 20 s on 16 vCPUs (AMD EPYC).", "PBEsol single point (32 atoms, 128 k-points, spin-polarised): 5 s on one H100 GPU.", "PBEsol single point (32 atoms, 90 k-points, spin-polarised): 95 s on 4 vCPUs (Intel Xeon 6975P-C).", "PBEsol relaxation (32 atoms, 54 k-points, spin-polarised, 7 steps): 6 s on one H100 GPU.", "PBEsol single point with band energies, 2 runs (32 atoms, 90 k-points, spin-polarised): 2.2 min (bands at 9 k-points) and 4.8 min (bands at 119 k-points) on 4 vCPUs.", "PBEsol single point with band energies (32 atoms, 90 k-points, bands at 25 k-points, spin-polarised): 59 s on 16 vCPUs (AMD EPYC).", "PBEsol DFPT Γ-point phonons, permittivity and Born charges with their ground state (32 atoms, 90 k-points, further k-points of its own for the field's response, spin-polarised): 37 min on 16 vCPUs (AMD EPYC).", "Together these used 107 vCPU-hours and 11 s of an H100."]}}